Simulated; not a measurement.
{"reaction": "SiH3F → SiH2 + HF", "what": "Reductive elimination of H–F from fluorosilane, in the gas", "about": "Each species is calculated as one uncharged molecule in vacuum, in its lowest form found, whatever its form in a real solid, liquid or vapour. Molecules are chosen to fill series, and some have never been made.", "series": ["Reductive elimination of H–F from MH3F, in the gas", "Reductive elimination of H–X from SiH3X, in the gas"], "method": {"program": "The DFT code, in Gaussian basis sets, with all electrons and scalar relativity (X2C).", "structures": "Shapes, conformers and spins were searched with the learned potential OrbMol-v2. The lowest few of each spin were then relaxed in PBE0-D3(BJ), which also gave the harmonic vibrations. That used x2c-TZVPPall on C and H, and the energies' basis on other atoms.", "energies": "Single points on those structures, each with a search for lower electronic states, in x2c-TZVPPall (quadruple zeta from K on) with added diffuse functions, and with no counterpoise correction. Open shells are unrestricted, and so is a singlet where that lowers it. Each species has the spin that is lowest in ωB97M-V, which is the main method. ωB97M(2) is a double hybrid.", "CCSD(T)": "On restricted Hartree–Fock orbitals, in x2c-TZVPPall, plus MP2's change on going to x2c-QZVPPall with added diffuse functions. Hf to Hg instead have cc-pwCVTZ-PP and cc-pwCVQZ-PP, with core potentials. The valence is correlated, with any shells just under it, and the rest is frozen. It isn't extrapolated to a complete basis.", "thermal_terms": "An ideal gas at 1 bar, of rigid rotors with PBE0-D3(BJ)'s unscaled harmonic vibrations. The entropy of modes under about 100 cm⁻¹ is damped by Grimme's formula. Only one conformer counts, so entropies and free energies of floppy molecules are rough. All the methods share these terms, and the spin–orbit shift.", "charges_and_bond_orders": "Intrinsic charges and spin populations come from the DFT code's own form of intrinsic atomic orbitals, and bond orders are Wiberg–Mayer indices in similar orbitals.", "spin_orbit_coupling": "Only degenerate radicals' first-order lowering is counted, from their PBE0 orbitals, or for a free atom from the DFT code's built-in PBE atom."}, "check_against_measurements": "On 16 measured enthalpies of reductive elimination (of H2, CH4, SiH4 or a halogen, mostly from groups 13 and 14), ωB97M-V is off by a mean of 11 kJ/mol (3.7%), and passes the marks that were set beforehand. Its changes between like molecules are 14% off, and 16 of the 16 clear ones have the right sign. The other methods' mean errors are PBE0-D3(BJ) 2.6% on 17, r²SCAN-D4 5.1% on 17, ωB97M(2) 2.3%, CCSD(T) 2.1% on 17. Cases that the two ωB97M functionals were probably fitted to don't count for those.", "check_of_the_search": "Of 139 random reactions that were searched again, with 2.5 times the effort and other random starts, 0 of 263 species and 2 of 32 saddles came out over 4 kJ/mol lower. The largest fall in a barrier was 41 kJ/mol (13%). The reaction enthalpies moved by a mean of 0.1 kJ/mol (0.04%). That leaves out 1 whose repeat hadn't ended.", "products_less_reactants": {"enthalpy_at_298_K_kJ_per_mol": {"ωB97M-V": 345.5, "PBE0-D3(BJ)": 351.1, "r²SCAN-D4": 369.3, "ωB97M(2)": 350.3, "CCSD(T)": 348.1}, "agreement": "The 5 values agree on its sign. They span 24 kJ/mol, or 7% of ωB97M-V's.", "its_parts_kJ_per_mol": {"ωB97M-V electronic energy": 353.9, "spin–orbit shift": 0.0, "PBE0-D3(BJ) zero-point energy": -16.2, "heating to 298 K": 7.7}, "PBE0-D3(BJ)_entropy_at_298_K_J_per_mol_K": 143, "ωB97M-V_Gibbs_energy_at_1_bar_kJ_per_mol": {"298 K": 303, "500 K": 274, "700 K": 244}, "D3(BJ)_dispersion's_part_of_PBE0's_value_kJ_per_mol": 2.0}, "barrier": {"path": "One step, in the reactant's spin, in which a hydrogen moves from the centre to the ligand, which leaves. No other mechanism was searched, and one may be faster.", "search": "It's the lowest found in 16 tries with the learned potential OrbMol-v2, refined in PBE0-D3(BJ). It was followed downhill to both sides in PBE0-D3(BJ) too.", "check_against_measurements": "This reaction counts as unchecked, as the check had too few cases like it. A check on 9 measured activation energies (of β-hydride elimination from alkyls of B, Al and Ga, and of the decay of SiH4, Si2H6 and GeH4) missed its marks, as only 5 gave a saddle in PBE0. With ωB97M-V added for such saddles, 9 of the same cases give one, and ωB97M-V is off by a mean of 10 kJ/mol (6.3%), and most on Si2H6, whose saddle lies under its products. Its changes between like molecules are 83% off, and too few are clear for a verdict.", "from_the_separate_reactants_to_the_saddle_without_tunnelling": {"enthalpy_at_298_K_kJ_per_mol": {"ωB97M-V": 358.5, "PBE0-D3(BJ)": 350.3, "r²SCAN-D4": 350.8, "ωB97M(2)": 367.8, "CCSD(T)": 372.1}, "agreement": "The 5 values agree on its sign. They span 22 kJ/mol, or 6% of ωB97M-V's.", "its_parts_kJ_per_mol": {"ωB97M-V electronic energy": 371.0, "spin–orbit shift": 0.0, "PBE0-D3(BJ) zero-point energy": -13.3, "heating to 298 K": 0.8}, "PBE0-D3(BJ)_entropy_at_298_K_J_per_mol_K": 15, "ωB97M-V_Gibbs_energy_at_1_bar_kJ_per_mol": {"298 K": 354, "500 K": 351, "700 K": 347}, "D3(BJ)_dispersion's_part_of_PBE0's_value_kJ_per_mol": 0.0}, "saddle_in_PBE0-D3(BJ)": {"imaginary_wavenumber_cm⁻¹": 1209, "breaking": [{"bond": "Si–H", "length_Å": 1.679, "order": 0.55}, {"bond": "Si–F", "length_Å": 1.964, "order": 0.49}], "forming": [{"bond": "F–H", "length_Å": 1.135, "order": 0.35}], "moving_hydrogen's_intrinsic_charge_e": 0.31, "centre's_intrinsic_charge_e": 0.4, "atoms_Å": "Si 0.000 0.000 0.000; H -0.398 -0.087 -1.628; H -1.034 -0.305 1.038; H 1.190 -0.746 0.517; F -0.576 -1.193 -1.449"}}, "rates": {"method": "Transition-state theory for this one path, with no tunnelling or recrossing. It's capped where the step or its reverse would outrun the collisions of hard spheres 5 Å across. It's the forward rate alone, in the high-pressure limit, so a small molecule at a reactor's pressure can be far slower, and a surface far faster. The rates aren't checked against measurements, and an error of 10 kJ/mol changes one 8-fold at 300 °C. The methods share their entropies, whose error can be tenfold too, and isn't in the spread.", "200 °C": {"log10_of_the_rate_per_s": {"ωB97M-V": -25.8, "PBE0-D3(BJ)": -24.9, "r²SCAN-D4": -24.9, "ωB97M(2)": -26.8, "CCSD(T)": -27.3}, "spread_across_methods_in_powers_of_ten": 2.4, "in_ωB97M-V": {"set_by": "the saddle", "ΔH_kJ_per_mol": 359, "log10_of_the_prefactor_of_exp(−ΔH/RT)_per_s": 13.9}}, "300 °C": {"log10_of_the_rate_per_s": {"ωB97M-V": -18.8, "PBE0-D3(BJ)": -18.0, "r²SCAN-D4": -18.1, "ωB97M(2)": -19.6, "CCSD(T)": -20.0}, "spread_across_methods_in_powers_of_ten": 2.0, "in_ωB97M-V": {"set_by": "the saddle", "ΔH_kJ_per_mol": 359, "log10_of_the_prefactor_of_exp(−ΔH/RT)_per_s": 13.9}}, "400 °C": {"log10_of_the_rate_per_s": {"ωB97M-V": -13.8, "PBE0-D3(BJ)": -13.2, "r²SCAN-D4": -13.2, "ωB97M(2)": -14.6, "CCSD(T)": -14.9}, "spread_across_methods_in_powers_of_ten": 1.7, "in_ωB97M-V": {"set_by": "the saddle", "ΔH_kJ_per_mol": 359, "log10_of_the_prefactor_of_exp(−ΔH/RT)_per_s": 14.0}}}, "species": [{"species": "SiH3F", "name": "fluorosilane", "formula": "H3FSi", "spin": "singlet", "starts_relaxed": {"by the learned potential": 16, "by DFT, until clearly higher": 3}, "in_PBE0-D3(BJ)": {"bonds_to_the_centre": [{"ligand": "H", "count": 3, "distances_Å": {"Si–H": 1.481}, "bond_order": 0.93, "relaxed_force_constant_N_per_m": 290, "ligand's_intrinsic_charge_e": -0.15}, {"ligand": "F", "count": 1, "distances_Å": {"Si–F": 1.601}, "bond_order": 0.66, "relaxed_force_constant_N_per_m": 518, "ligand's_intrinsic_charge_e": -0.57}], "angles_degrees": {"F–Si–H": [108], "H–Si–H": [111]}, "centre's_charge_e": {"intrinsic": 1.01, "Bader": 2.88}, "dipole_moment_D": 1.3, "highest_filled_level_eV": -9.79, "orbital_gap_eV": 9.32, "zero_point_energy_kJ_per_mol": 71.4, "entropy_at_298_K_J_per_mol_K": 239, "strongest_harmonic_infrared_bands_[cm⁻¹,km/mol]": [[717, 103], [871, 65], [954, 155], [979, 183], [2250, 287]], "atoms_Å": "Si 0.000 0.000 0.000; H 0.004 1.118 -0.970; H -0.949 0.270 1.104; H 1.362 -0.237 0.529; F -0.480 -1.324 -0.762"}}, {"species": "SiH2", "name": "silylene", "formula": "H2Si", "spin": "singlet", "spins_tried": ["singlet", "triplet"], "starts_relaxed": {"by the learned potential": 14, "by DFT, until clearly higher": 6}, "in_PBE0-D3(BJ)": {"bonds_to_the_centre": [{"ligand": "H", "count": 2, "distances_Å": {"Si–H": 1.525}, "bond_order": 0.98, "relaxed_force_constant_N_per_m": 239, "ligand's_intrinsic_charge_e": -0.12}], "angles_degrees": {"H–Si–H": [91]}, "centre's_charge_e": {"intrinsic": 0.23, "Bader": 1.36}, "dipole_moment_D": 0.16, "highest_filled_level_eV": -6.89, "orbital_gap_eV": 3.77, "zero_point_energy_kJ_per_mol": 30.5, "entropy_at_298_K_J_per_mol_K": 208, "strongest_harmonic_infrared_bands_[cm⁻¹,km/mol]": [[1009, 74], [2042, 479]], "atoms_Å": "Si 0.000 0.000 0.000; H -1.239 -0.856 0.246; H 0.580 -1.053 -0.939"}}, {"species": "HF", "name": "hydrogen fluoride", "formula": "HF", "smiles": "F", "spin": "singlet"}], "run_times": ["search over shapes, conformers and spins, with the learned potential OrbMol-v2, 3 runs (2 to 5 atoms): 10 to 14 s each on 4 vCPUs (AMD EPYC, Intel Xeon).", "PBE0-D3(BJ) relaxations and vibrations, in the DFT code, 3 runs (2 to 5 atoms): 4 to 23 s each on 4 vCPUs (AMD EPYC, Intel Xeon).", "single points in four functionals, with PBE0's charges and bond orders, in the DFT code, 4 runs (2 to 5 atoms): 9 to 33 s each on 4 vCPUs (AMD EPYC).", "CCSD(T) in a triple-zeta basis, and MP2 in a quadruple-zeta one, in the DFT code, 4 runs (2 to 5 atoms): 3 to 11 s each on 4 vCPUs (AMD EPYC).", "search for the saddle point, with the learned potential OrbMol-v2 (5 atoms): 47 s on 4 vCPUs (AMD EPYC).", "PBE0-D3(BJ) saddle search and vibrations, in the DFT code (5 atoms): 35 s on 4 vCPUs (AMD EPYC)."]}